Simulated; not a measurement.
{"formula": "Rb2MnSe2", "space_group": "Ibam", "property": "lattice thermal conductivity", "of": {"temperature_K": 300}, "method": {"name": "the phonons' Boltzmann equation with three-phonon, four-phonon and isotope scattering but none by spins, and wave-like tunnelling between branches, on forces from r²SCAN+rVV10", "program": "The DFT code, phono3py 4.13 and FourPhonon 1.3, with our own scripts for the force constants", "known_error": "In our test of r²SCAN near 300 K on 44 crystals that are bonded in three dimensions, it lay typically 13% above single crystals' measured values and 50% above polycrystals', and one in ten was off by a factor of 2. None of those was a metal or a magnet, or held hydrogen."}, "notes": ["The conductivity is a mean over directions, for the perfect lattice as it is at 0 K, whether or not that survives to this temperature.", "The force constants were fitted to the forces in 128 randomly displaced supercells, with Born charges found by perturbation theory with PBEsol+U, on the crystal as relaxed in that, with a U of 3.9 eV on Mn.", "The forces are those of the antiferromagnetic state that was calculated, at 0 K. Heat that the spins carry is left out, and so is their scattering of phonons. That scattering would lower the lattice's part, above all where the spins are disordered. In our test at 300 K, MnF₂, MnO and MnTe, and NiO and Fe₂O₃ with a U, came out at 0.7 to 1.4 times their measured conductivities, but Cr₂O₃ at 3.4 times.", "The strongest bonds set the cubic forces' share, which says little of a loosely held atom.", "The carriers' medians are weighted by the heat that each mode carries, and that of the free path needn't be the product of the other two. These medians follow whichever modes still carry the heat, so more scattering can raise them.", "The carriers' speed along a direction is only its part that way, and the figures that name no direction are of the mean.", "Branches are counted from the lowest at each wavevector.", "The phonons' mesh has 990 wavevectors, and a listed mode's share of the heat is that of all its equivalent wavevectors together. The modes nearest Γ also stand for the longer waves that the mesh misses, so their shares, and those of the lowest frequencies, depend on the mesh.", "Tunnelling between branches is in the conductivity, and is left out of the shares of the heat and of the medians.", "The heat capacity and the diffusivity too are the vibrations' alone.", "Wavevectors q are in the reciprocal axes of the conventional cell. After ≡ comes the shortest equivalent one.", "The remaining notes are on the crystal's structure and ground state.", "Without a U, the gap in r²SCAN+rVV10 of a compound with moments on an open d shell can be several times too narrow.", "r²SCAN+rVV10 can choose the wrong magnetic order, or give one to a crystal that really has none."], "structure": {"cell": {"a": 7.274, "b": 13.673, "c": 6.466}, "sites": [["Rb", "8j", 0.1624, 0.3532, 0], ["Mn", "4a", 0, 0, 0.25], ["Se", "8j", 0.1888, 0.1023, 0]], "relaxed_in": "r²SCAN+rVV10", "starting_structure": "a measured one from the Crystallography Open Database"}, "values": {"conductivity_W_per_m_K": 1.1, "conductivity_by_axis_W_per_m_K": {"a": 0.94, "b": 0.72, "c": 1.8}, "isotopically_pure_conductivity_W_per_m_K": 1.1, "conductivity_in_100_nm_grains_W_per_m_K": 0.93, "conductivity_by_axis_within_one_100_nm_grain_W_per_m_K": {"a": 0.74, "b": 0.61, "c": 1.4}, "frequency_below_which_heat_is_carried_in_100_nm_grains_cm-1": {"50%": 36, "90%": 94}, "percent_of_heat_by_the_lowest_three_branches_in_100_nm_grains": 64, "lattice_thermal_diffusivity_mm2_per_s": 0.91, "isochoric_heat_capacity_MJ_per_m3_K": 1.25, "heat_carriers": {"median_free_path_nm": 12, "median_speed_km_per_s": 1.5, "median_lifetime_ps": 6.5, "percent_of_heat_capacity_that_carries_half_the_heat": 1.8}, "heat_carriers_along_the_best_direction": {"median_speed_km_per_s": 1.3, "median_lifetime_ps": 5.6, "percent_of_heat_capacity_that_carries_half_the_heat": 1.4}, "heat_carriers_along_the_worst_direction": {"median_speed_km_per_s": 0.97, "median_lifetime_ps": 5.4, "percent_of_heat_capacity_that_carries_half_the_heat": 0.87}, "frequency_below_which_heat_is_carried_cm-1": {"50%": 32, "90%": 87}, "percent_of_heat_by_frequency_cm-1": {"0 to 20": 29, "20 to 40": 35, "40 to 60": 14, "60 to 80": 10, "80 to 100": 6, "100 to 120": 3, "over 120": 4}, "percent_of_heat_by_branch": {"1": 23, "2": 25, "3": 23, "4": 3, "5": 2, "6": 2, "7 to 30": 22}, "modes_that_carry_the_most_heat": [{"branch": 3, "at": "q = (1/9, 1/5, 1/11)", "equivalent_wavevectors": 8, "frequency_cm-1": 24, "speed_km_per_s": 2.8, "lifetime_ps": 16, "percent_of_heat": 1.9}, {"branch": 3, "at": "q = (0, 0, 1/11)", "equivalent_wavevectors": 2, "frequency_cm-1": 17, "speed_km_per_s": 3.6, "lifetime_ps": 30, "percent_of_heat": 1.7}, {"branch": 3, "at": "q = (0, 1/5, 1/11)", "equivalent_wavevectors": 4, "frequency_cm-1": 19, "speed_km_per_s": 2.8, "lifetime_ps": 26, "percent_of_heat": 1.7}, {"branch": 2, "at": "q = (1/9, 0, 0)", "equivalent_wavevectors": 2, "frequency_cm-1": 9, "speed_km_per_s": 1.7, "lifetime_ps": 120, "percent_of_heat": 1.7}, {"branch": 2, "at": "q = (0, 0, 1/11)", "equivalent_wavevectors": 2, "frequency_cm-1": 8, "speed_km_per_s": 1.7, "lifetime_ps": 120, "percent_of_heat": 1.6}, {"branch": 3, "at": "q = (1/9, 0, 1/11)", "equivalent_wavevectors": 4, "frequency_cm-1": 22, "speed_km_per_s": 3.2, "lifetime_ps": 18, "percent_of_heat": 1.5}, {"branch": 1, "at": "q = (1/9, 1/5, 0)", "equivalent_wavevectors": 4, "frequency_cm-1": 10, "speed_km_per_s": 1.5, "lifetime_ps": 74, "percent_of_heat": 1.4}, {"branch": 1, "at": "q = (0, 1/5, 1/11)", "equivalent_wavevectors": 4, "frequency_cm-1": 10, "speed_km_per_s": 1.6, "lifetime_ps": 62, "percent_of_heat": 1.2}], "heat_capacity_weighted_anharmonic_linewidth_percent_of_frequency": 2.9, "cubic_forces_at_classical_thermal_displacements_percent_of_harmonic": 26, "four_phonon_percent_of_heat_carrying_phonons_scattering": 13, "tunnelling_percent_of_conductivity": 11}, "ground_state": {"method": "r²SCAN+rVV10", "program": "dft", "energy_above_hull_meV_per_atom": 0, "magnetic_order": "antiferromagnetic"}, "notes_on_the_results": {"notes": ["The conductivity would be 16% higher without four-phonon scattering, and 1% lower in the relaxation-time approximation.", "Our own correction for the longest sound waves, which phono3py's mesh samples poorly, gives 8% of the conductivity.", "The grains' walls are taken to scatter every phonon. The conductivity in grains includes 0.12 W/(m K) of tunnelling, which was calculated again with the walls' scattering added to the modes' widths. The values by axis within one grain include tunnelling.", "Tunnelling isn't calculated again for the mean values without four-phonon scattering and with one isotope of each element, but is held at 0.12 W/(m K).", "By the fitted force constants, the lowest optical mode at Γ is 58 cm⁻¹, with 83% of its kinetic energy on Se and 17% on Rb; and the lowest mode of the waves that double the cell, at the zone-boundary point q = (0, 0, 1) ≡ (0, 1, 0), is 16 cm⁻¹, moving the atoms mostly along c, with 44% of its kinetic energy on Se, 41% on Rb and 15% on Mn. Under 40 cm⁻¹ the fit can be off by tens of cm⁻¹, and can hide a weak instability. A mode can be low because its atoms are heavy, so these shares needn't show which atom is held most loosely.", "A separate calculation of its harmonic spectrum, by frozen waves, found no imaginary mode at its own wavevectors."]}, "run_times": {"this_property": ["Drawing of randomly displaced supercells: 1 s on 4 vCPUs (AMD EPYC).", "r²SCAN+rVV10 single point, 132 runs (spin-polarised): from 13 s (40 atoms, 4 k-points) to 61 s (50 atoms, 12 k-points) on 16 vCPUs (AMD EPYC), summing to 56 min.", "PBEsol+U single point, 2 runs (10 atoms, spin-polarised): 15 s (32 k-points) and 31 s (135 k-points) on 4 vCPUs (AMD EPYC).", "PBEsol+U relaxation (10 atoms, 32 k-points, spin-polarised, 5 steps): 29 s on 4 vCPUs (AMD EPYC).", "PBEsol+U single point with band energies (10 atoms, 135 k-points, bands at 61 k-points, spin-polarised): 19 s on 16 vCPUs (AMD EPYC).", "PBEsol+U single point with band energies (10 atoms, 135 k-points, bands at 16 k-points, spin-polarised): 39 s on 4 vCPUs (AMD EPYC).", "PBEsol+U DFPT permittivity and Born charges with their ground state (10 atoms, 48 k-points, further k-points of its own for the field's response, spin-polarised): 45 s on 16 vCPUs (AMD EPYC).", "phono3py and FourPhonon, phonon Boltzmann transport with three-phonon scattering and randomly sampled four-phonon processes, after a fit of force constants to given forces (10 atoms, 990 three-phonon q-points): 3.7 min on 16 vCPUs (AMD EPYC).", "Together these used 16 vCPU-hours."]}}